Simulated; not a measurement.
{"formula": "Sn2SbTe", "space_group": "R-3m", "property": "relaxed structure and formation energy", "method": {"name": "r²SCAN+rVV10", "program": "dft"}, "notes": ["A learned potential took the relaxation's first steps, and DFT finished it. No distortion of lower symmetry was looked for, except any that an order of spins or orbitals brings, so the crystal may be unstable against one.", "The values with spin–orbit coupling rest on a further run, with no atom moved. All the others leave it out.", "The hull is built from a list of measured and predicted phases of these elements, in the same method. Most of those were relaxed by a learned potential and then loosely by DFT, which in a few left the potential's cell as it was.", "The states at the Fermi level are averaged over about 0.1 eV.", "The formation energy is relative to grey Sn, rhombohedral Sb and trigonal Te.", "Our list of phases has no other structure of this formula, so none was compared."], "values": {"formation_energy_eV_per_atom": -0.115, "energy_above_hull_meV_per_atom": 34, "cohesive_energy_eV_per_atom": 3.17, "band_gap_eV": 0.0, "states_at_fermi_level_per_eV_per_atom": 0.56, "unenhanced_sommerfeld_coefficient_mJ_per_K2_per_mol_of_atoms": 1.33, "density_g_per_cm3": 6.8, "volume_Å3_per_atom": 29.7, "magnetic_order": "none", "formation_energy_with_spin_orbit_eV_per_atom": -0.109, "band_gap_with_spin_orbit_eV": 0.0, "states_at_fermi_level_with_spin_orbit_per_eV_per_atom": 0.56, "dimensions_of_bonding": 3, "is_polar": false, "nearest_neighbours_Å": {"Sn–Sb": 3.04, "Sn–Te": 3.15}, "neighbours": {"Sn": "3 Sb at 3.04 Å and 3 Te at 3.15 Å", "Sb": "6 Sn at 3.04 Å [octahedron]", "Te": "6 Sn at 3.15 Å [TeSn₆ octahedron]"}, "lowest_mixture_of_other_formulas": [{"formula": "SnTe", "space_group": "Fm-3m", "share_of_atoms": 0.5, "formation_energy_eV_per_atom": -0.283, "structure_is_from": "the Materials Project"}, {"formula": "SnSb", "space_group": "C2/m", "share_of_atoms": 0.5, "formation_energy_eV_per_atom": -0.014, "structure_is_by_analogy": true}], "energy_above_that_mixture_meV_per_atom": 34}, "structure": {"cell": {"a": 4.348, "c": 21.766}, "sites": [["Sn", "6c", 0, 0, 0.2544], ["Sb", "3a", 0, 0, 0], ["Te", "3b", 0, 0, 0.5]], "relaxed_in": "r²SCAN+rVV10", "before_relaxation": {"source": "a calculated one from the Alexandria database", "space_group": "R-3m", "cell": {"a": 4.44, "c": 21.632}, "sites": [["Sn", "6c", 0, 0, 0.2542], ["Sb", "3a", 0, 0, 0], ["Te", "3b", 0, 0, 0.5]]}}, "notes_on_the_results": {"notes": ["Through its 3 Te, Sn shares edges with 3 Sn, and corners with 9 Sn (Sn–Te–Sn 87 to 180°). That count leaves out Sb.", "No lower state came from starting with parallel or opposed spins."], "on_the_method": {"known_error": "On compounds with a large volume per atom in our tests, it missed measured formation enthalpies by 0.06 eV per atom and volumes by 1.7% on average. Its competing phases and elements may have used any of our builds. Put on one zero, their energies agreed within 0.13 meV per atom in nine of ten, but about one magnetic run in fifty ended in another state."}}, "run_times": {"relaxation_and_ground_state": ["The learned potential PET-MAD, first guess at the structure, which DFT may not use (4 atoms): 13 s on 4 vCPUs (Intel Xeon).", "r²SCAN+rVV10 single point, 5 runs: from 8 s (4 atoms, 256 k-points, spin-polarised, light settings) to 16 s (8 atoms, 128 k-points, spin-polarised, light settings) on 4 vCPUs (Intel Xeon), summing to 62 s.", "r²SCAN+rVV10 single point, 2 runs (8 atoms, 128 k-points, spin-polarised, light settings): 4 to 6 s each on 16 vCPUs.", "r²SCAN+rVV10 relaxation (4 atoms, 338 k-points, 6 steps): 23 s on 4 vCPUs (Intel Xeon).", "r²SCAN+rVV10 relaxation (4 atoms, 2,025 k-points, 4 steps): 9 s on 16 vCPUs (AMD EPYC).", "r²SCAN+rVV10 single point with band energies (4 atoms, 392 k-points, bands at 180 k-points): 24 s on 4 vCPUs (Intel Xeon).", "r²SCAN+rVV10 single point with density of states (4 atoms, 1,323 k-points): 8 s on 16 vCPUs (Intel Xeon).", "r²SCAN+rVV10+SOC single point with density of states (4 atoms, 1,323 k-points): 13 s on 16 vCPUs (AMD EPYC).", "Together these used 19 vCPU-minutes."]}}